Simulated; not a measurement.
{"formula": "Ca2TiIrO6", "space_group": "P2_1/c", "property": "electric field gradients and quadrupole couplings", "method": {"name": "r²SCAN", "program": "dft", "known_error": "These runs use the DFT code's usual PAW data, as the ground state did."}, "notes": ["The gradients are for atoms at rest. Vzz is the tensor's principal value of largest size. A coupling is the size of eQVzz/h, for the isotope's tabulated quadrupole moment Q (Stone, IAEA, INDC(NDS)-0833, 2021). A site's number counts its element's sites in the structure's order.", "Spin–orbit coupling is left out, which can move the gradients at and beside Ir. In our tests it moved some heavy elements' by next to nothing, and Bi's in Bi₂Se₃ by over half.", "The gradients are those of the magnetic state, whose order, uneven filling of the orbitals or slight distortion can give a site a gradient or an asymmetry that the structure's symmetry forbids. Where it makes a site's atoms differ, the largest is given. An NQR line leaves out the hyperfine field of that order, which would split it.", "The gradient at Ir depends on how its open d shell is filled, which spin–orbit coupling, left out here, can change. In our tests on four salts of Fe with nearly degenerate d orbitals, the splittings were mostly 1.6 to 3 times too large.", "The remaining notes are on the crystal's structure and ground state.", "Without a U, r²SCAN can turn an insulating oxide or halide with moments into a metal.", "The magnetic orders were compared without spin–orbit coupling, which is strong on Ir, and can change which is lowest.", "r²SCAN can give a metal moments that are too large, or that the real one lacks, and can choose the wrong order."], "caution": "Some of these results are doubtful; see the notes after them.", "structure": {"cell": {"a": 5.37, "b": 5.498, "c": 9.342, "beta": 124.99}, "sites": [["Ca", "4e", 0.2616, 0.0495, 0.7503], ["Ti", "2a", 0, 0, 0], ["Ir", "2d", 0.5, 0, 0.5], ["O", "4e", 0.1644, 0.0215, 0.2472], ["O", "4e", 0.2456, 0.7104, 0.0442], ["O", "4e", 0.3359, 0.2038, 0.0424]], "relaxed_in": "r²SCAN", "starting_structure": "a calculated one from the Materials Project"}, "values": {"sites": {"Ca": {"Vzz_1e21_V_per_m2": -2.03, "asymmetry": 0.39, "isotope": "43Ca", "quadrupole_coupling_size_MHz": 2.0, "highest_NQR_line_MHz": 0.422}, "Ti": {"Vzz_1e21_V_per_m2": -0.69, "asymmetry": 0.69, "isotope": "49Ti", "quadrupole_coupling_size_MHz": 4.15, "highest_NQR_line_MHz": 0.844}, "Ir": {"Vzz_1e21_V_per_m2": -3.87, "asymmetry": 0.68, "Vzz_axis": "at 50° to its shortest bond (to O)", "isotope": "191Ir", "quadrupole_coupling_size_MHz": 76.3, "highest_NQR_line_MHz": 41.0}, "O1": {"Vzz_1e21_V_per_m2": 7.98, "asymmetry": 0.08, "isotope": "17O", "quadrupole_coupling_size_MHz": 4.94, "highest_NQR_line_MHz": 1.48}, "O2": {"Vzz_1e21_V_per_m2": 8.15, "asymmetry": 0.22, "isotope": "17O", "quadrupole_coupling_size_MHz": 5.04, "highest_NQR_line_MHz": 1.5}, "O3": {"Vzz_1e21_V_per_m2": 8.0, "asymmetry": 0.28, "isotope": "17O", "quadrupole_coupling_size_MHz": 4.95, "highest_NQR_line_MHz": 1.46}}}, "ground_state": {"method": "r²SCAN", "program": "dft", "energy_above_hull_meV_per_atom": 23, "magnetic_order": "ferromagnetic"}, "notes_on_the_results": {"notes": ["At Ir, a coarser mesh of k-points changes the gradient by 20%.", "By Löwdin's projections in the DFT code, Ir's d orbitals hold 7.01 electrons, and dxy + dx²−y² − (dxz + dyz)/2 − dz² is −0.06, with z along the axis of Vzz. These counts move charge from anions to cations, so they compare only between sites with like neighbours, and to about 0.03 electron. A positive imbalance makes Vzz more positive, but uneven p orbitals, which aren't counted, often outweigh it.", "The gradient at Ir is less sure than the known error says.", "At Ca, Ti, O1, O2 and O3, a coarser mesh of k-points may change the gradient by up to a quarter, or by 0.04 × 10²¹ V/m² where it is small.", "The remaining notes are on the crystal's structure and ground state.", "We don't give the band gap with spin–orbit coupling, which is in doubt."]}, "run_times": {"this_property": ["r²SCAN single point with electric field gradients (20 atoms, 840 k-points, spin-polarised): 3.4 min on 16 vCPUs (Intel Xeon).", "r²SCAN single point with electric field gradients on a coarser k-mesh as a check (20 atoms, 392 k-points, spin-polarised): 1.8 min on 16 vCPUs (Intel Xeon).", "r²SCAN single point (20 atoms, 480 k-points, spin-polarised): 84 s on 16 vCPUs (AMD EPYC).", "Together these used 1.8 vCPU-hours."]}}